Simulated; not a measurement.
{"material": "amorphous Si₈₇Mg₁₃ oxynitride with 80% N", "nominal_atomic_percent": {"Mg": 5.57, "N": 45.75, "O": 11.44, "Si": 37.25}, "how_its_cells_were_made": "The learned potential PET-MAD-S 1.6 cooled 6 melts of about 100 atoms (starting temperature 3800 to 4300 K) at 83 to 95 K/ps, with its pressure corrected to DFT's, to 45% of their starting temperature, and then to 300 K in a few ps. VASP, in r²SCAN+rVV10 without spin, then relaxed each glass's atoms and volume at 0 K. Springs kept the hot anions from pairing. So fast a quench leaves more disorder than a real glass has, and the composition may really crystallise or unmix.", "cell": "Number 6 of 6. One cell's values scatter about the glass's.", "atoms_in_the_cell": {"Mg": 5, "N": 46, "O": 12, "Si": 38}, "structure": {"method": "A learned potential's quench, last relaxed in r²SCAN+rVV10 by our DFT code.", "cubic_cell_side_angstrom": 10.306, "positions_angstrom": {"Mg": [[1.78, 1.49, 4.3], [8.43, 6.3, 10.24], [0.34, 1.58, 8.03], [4.11, 2.07, 2.62], [4.97, 6.77, 4.77]], "N": [[3.53, 0.25, 3.82], [6.66, 6.85, 8.36], [6.59, 2.36, 10.17], [9.5, 10.23, 7.45], [2.26, 8.6, 7.83], [2.42, 5.46, 7.34], [4.34, 0.3, 6.48], [4.47, 2.02, 8.61], [4.89, 5.43, 2.79], [2.19, 0.72, 7.82], [4.99, 2.46, 4.55], [2.56, 5.92, 2.29], [8.74, 3.87, 6.25], [2.25, 5.82, 9.86], [5.99, 9.23, 1.28], [8.75, 6.69, 6.19], [2.94, 9.82, 0.27], [4.94, 4.74, 9.26], [1.23, 1.66, 1.33], [6.96, 7.89, 4.07], [8.56, 10.27, 4.84], [3.54, 8.26, 5.61], [1.03, 4.1, 1.11], [7.51, 1.11, 2.23], [5.97, 4.33, 6.48], [10.28, 6.79, 1.09], [3.83, 2.9, 0.81], [5.15, 9.45, 8.89], [10.27, 5.05, 8.06], [1.11, 7.11, 6.07], [4.23, 6.98, 7.85], [0.55, 9.89, 9.77], [7.49, 5.25, 4.15], [3.65, 5.04, 4.96], [1.86, 3.12, 9.0], [4.32, 7.3, 0.38], [8.16, 0.18, 9.86], [6.79, 8.64, 6.71], [7.7, 4.67, 8.87], [3.07, 3.06, 6.42], [0.3, 1.84, 5.83], [0.72, 4.62, 5.36], [7.12, 6.41, 1.63], [1.14, 9.75, 5.39], [8.39, 8.77, 1.74], [9.74, 7.54, 3.82]], "O": [[4.35, 7.96, 3.04], [7.58, 2.57, 4.53], [6.6, 3.66, 2.15], [8.93, 7.98, 8.74], [6.73, 1.15, 7.7], [1.93, 8.11, 3.56], [6.21, 0.16, 4.5], [8.97, 3.04, 1.12], [8.98, 2.45, 8.57], [2.66, 3.24, 3.32], [0.54, 9.47, 2.12], [10.1, 2.88, 3.5]], "Si": [[8.31, 6.78, 4.49], [7.44, 2.58, 1.33], [0.03, 5.86, 6.46], [7.53, 10.07, 1.1], [4.69, 0.87, 4.93], [7.19, 9.23, 5.16], [4.58, 9.04, 0.21], [7.95, 7.52, 7.46], [2.66, 9.74, 6.58], [5.54, 8.08, 7.89], [2.69, 7.2, 6.94], [6.26, 5.14, 8.19], [9.97, 0.25, 5.9], [10.02, 3.25, 5.19], [7.32, 4.0, 5.38], [2.08, 9.73, 9.01], [3.31, 4.73, 3.28], [0.81, 8.11, 4.75], [9.91, 8.07, 2.13], [8.88, 4.03, 7.97], [6.57, 5.2, 2.63], [4.97, 3.08, 9.87], [9.38, 9.58, 8.95], [3.9, 6.16, 9.39], [1.56, 4.84, 8.65], [0.1, 2.93, 1.88], [3.3, 8.84, 3.99], [6.95, 7.98, 2.18], [1.34, 5.79, 1.07], [5.19, 0.63, 7.95], [7.61, 1.1, 3.93], [2.31, 4.54, 5.95], [2.95, 2.25, 7.92], [2.17, 2.94, 0.47], [7.61, 1.56, 9.01], [1.32, 10.28, 0.97], [4.04, 6.71, 1.96], [4.56, 3.63, 5.67]]}}, "density": {"method": "The volume that VASP's r²SCAN+rVV10 gave after the learned potential's quench.", "known_error": "It was 4% from the measured density (root mean square) in 45 oxide glasses and dense films.", "g_per_cm3": 3.07}, "thermal_conductivity": {"method": "Calculated by the harmonic theory of Allen and Feldman, in r²SCAN+rVV10 without spin, by our plane-wave PAW DFT code. That relaxed the cell's atoms again at its volume, to 0.003 eV/Å, and found its force constants by perturbation theory, at 500 eV and Γ. They were interpolated to 4×4×4 wavevectors, with the long-ranged forces of the Born charges. A mode's diffusivity sums its couplings to the others by the heat flux, and we gave that sum's delta function a Gaussian's standard deviation of 1.7 meV, which is four spacings of the lower half of the modes. The modes have Bose–Einstein statistics, and the structure is frozen at every temperature. Anharmonicity, the long free paths of sound waves, any electrons' heat and a film's interfaces are left out.", "known_error": "It usually reads low, and it failed its check on films. For about 55 bulk oxide glasses at room temperature, it gave a median 0.8 of the measured value, and 0.65 to 1.1 for eight in ten. About a quarter of those were measured as diffusivities, which we multiplied by our own heat capacities. For 19 oxide and nitride films the median was 0.8 too, but that range was 0.5 to 1.6, and it predicted the changes between one laboratory's films no better than assuming none. In–Zn and In–Ga–Zn oxides read 0.45 to 0.75, and no oxide of Hf or Zr could be checked. Other temperatures are nearly unchecked, and the cold values can be much lower still, as Si₃N₄'s was at 100 K.", "cautions": ["Some of these results are doubtful; see the notes after them."], "at_300_k_w_per_m_k": 1.49, "along_x_y_and_z_at_300_k_w_per_m_k": [1.54, 1.54, 1.38], "by_temperature_w_per_m_k": {"100 K": 0.53, "150 K": 0.872, "200 K": 1.14, "250 K": 1.34, "300 K": 1.49, "400 K": 1.68, "500 K": 1.8, "600 K": 1.88}, "notes_on_the_results": {"cautions": ["In this cell, halving or doubling the Gaussian changes the value at 100 K by 15%."]}}, "dielectric_response": {"method": "Perturbation theory in r²SCAN+rVV10 by our DFT code, on a shifted 2×2×2 mesh, with the ions' part from the harmonic modes at Γ. One soft mode can dominate that part in a cell.", "known_error": "These weren't themselves checked against measurements. In 356 oxide cells both constants were a median 2% above those of a method in VASP, whose static constant erred by about 25% against measured oxides. That one was 1.6 to 1.8 times too high for five of nine films with much La or Zr, and only 0.4 to 0.6 of the four highest measured constants, those of Nb₂O₅, SrTa₂O₆, LaLuO₃ and a bismuth borate.", "electronic_dielectric_constant": 3.89, "static_dielectric_constant": 9.31, "mean_born_charges_e": {"Mg": 2.2, "N": -2.41, "O": -2.09, "Si": 3.29}}, "run_times": ["r²SCAN+rVV10 relaxation, perturbation theory with a field and Allen–Feldman sums in our DFT code (101 atoms): 418 s on 16 vCPUs (AMD EPYC)."]}